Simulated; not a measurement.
{"material": "amorphous Si₃₄Se₆₆", "nominal_atomic_percent": {"Se": 66.0, "Si": 34.0}, "how_its_cells_were_made": "A learned potential (a NEP) cooled 6 melts of about 100 atoms (starting temperature 1200 K) at 0.7 K/ps, under 0.3 GPa, and another, PET-MAD, annealed them. VASP, in r²SCAN+rVV10 without spin, then relaxed each glass's atoms and volume at 0 K. The melts were cooled under a load, which was chosen to bring six trial glasses near their measured densities. So fast a quench leaves more disorder than a real glass has, and the composition may really crystallise or unmix.", "cell": "Number 5 of 6. One cell's values scatter about the glass's.", "atoms_in_the_cell": {"Se": 66, "Si": 34}, "structure": {"method": "A learned potential's quench, last relaxed in r²SCAN+rVV10 by our DFT code.", "cubic_cell_side_angstrom": 14.639, "positions_angstrom": {"Se": [[1.11, 6.86, 13.46], [14.08, 11.0, 7.43], [11.42, 3.41, 0.1], [5.48, 10.31, 11.35], [7.61, 8.05, 13.44], [10.01, 0.73, 2.02], [12.1, 10.43, 4.61], [9.68, 9.83, 1.21], [8.06, 5.84, 5.03], [0.24, 4.66, 1.25], [4.4, 8.01, 14.25], [9.3, 12.89, 14.07], [6.48, 8.39, 2.61], [6.04, 11.21, 0.34], [2.56, 7.09, 2.23], [2.26, 1.6, 1.44], [13.84, 13.84, 1.28], [3.02, 12.38, 7.14], [11.75, 5.16, 3.49], [5.72, 3.45, 9.89], [7.24, 1.26, 4.48], [4.37, 6.59, 11.26], [11.83, 7.91, 7.39], [14.04, 2.0, 3.79], [0.64, 12.44, 4.06], [6.35, 0.32, 0.83], [8.62, 1.78, 13.25], [13.32, 4.88, 11.77], [4.44, 6.95, 5.3], [11.44, 2.61, 6.02], [2.84, 4.95, 8.11], [10.06, 11.15, 7.48], [5.48, 4.7, 2.46], [9.84, 13.84, 5.46], [5.68, 3.42, 6.22], [6.47, 6.55, 8.24], [12.05, 14.27, 8.01], [5.16, 3.35, 13.45], [12.23, 6.77, 0.33], [2.35, 3.97, 4.34], [2.02, 9.86, 11.99], [2.33, 2.61, 11.03], [8.87, 6.06, 1.53], [1.39, 10.16, 1.02], [10.8, 4.61, 8.76], [11.32, 1.32, 10.96], [3.94, 14.17, 4.3], [13.97, 5.08, 6.36], [14.25, 1.84, 13.31], [9.98, 5.87, 12.04], [5.44, 0.26, 11.76], [0.66, 8.69, 4.63], [8.87, 13.26, 10.07], [12.43, 11.74, 10.34], [9.63, 9.76, 11.07], [3.26, 1.18, 7.85], [0.22, 14.21, 10.35], [14.19, 2.68, 8.8], [13.08, 9.18, 12.87], [8.75, 1.69, 8.1], [2.2, 14.06, 13.4], [3.9, 10.5, 3.85], [7.59, 12.45, 2.97], [6.42, 13.5, 7.26], [3.44, 8.67, 8.61], [0.13, 7.68, 9.7]], "Si": [[3.89, 8.76, 10.84], [8.12, 8.16, 1.04], [11.67, 5.8, 10.49], [5.91, 9.53, 13.47], [2.79, 12.27, 4.85], [12.58, 3.76, 7.61], [14.32, 10.69, 5.16], [2.19, 9.21, 3.03], [0.25, 8.24, 11.88], [10.22, 0.29, 9.22], [3.72, 5.63, 3.59], [12.97, 3.74, 4.79], [2.28, 8.74, 14.11], [11.71, 5.21, 13.37], [4.37, 3.2, 8.06], [0.61, 0.4, 0.22], [1.05, 3.06, 2.64], [7.11, 6.23, 2.98], [8.7, 14.37, 3.58], [6.11, 5.66, 6.19], [8.03, 0.28, 6.4], [4.28, 6.52, 8.96], [13.12, 0.85, 9.62], [8.58, 0.24, 0.29], [1.16, 0.87, 12.02], [11.91, 9.63, 10.96], [6.37, 1.44, 13.49], [8.24, 11.59, 0.94], [4.34, 14.18, 6.57], [4.52, 2.33, 11.49], [10.26, 11.52, 9.71], [12.45, 7.84, 9.58], [12.02, 10.15, 6.88], [12.62, 4.83, 1.45]]}}, "density": {"method": "The volume that VASP's r²SCAN+rVV10 gave after the learned potential's quench.", "known_error": "It was about 4% under the measured density in 32 chalcogenide glasses and films.", "g_per_cm3": 3.26}, "thermal_conductivity": {"method": "Calculated by the harmonic theory of Allen and Feldman, in r²SCAN+rVV10 without spin, by our plane-wave PAW DFT code. That relaxed the cell's atoms again at its volume, to 0.003 eV/Å, and found its force constants by perturbation theory, at 300 eV and Γ. They were interpolated to 4×4×4 wavevectors, with the long-ranged forces of the Born charges. A mode's diffusivity sums its couplings to the others by the heat flux, and we gave that sum's delta function a Gaussian's standard deviation of 0.51 meV, which is four spacings of the lower half of the modes. The modes have Bose–Einstein statistics, and the structure is frozen at every temperature. Anharmonicity, the long free paths of sound waves, any electrons' heat and a film's interfaces are left out.", "known_error": "It usually reads low, and it failed its check on changes. For about 35 chalcogenide glasses and films at room temperature, it gave a median of about 0.75 of the measured value, and 0.6 to 1.15 for eight in ten. Most bulk selenides read about 0.7, as did Ge₂Sb₂Te₅, the best-measured film, while one laboratory's films and two Te-rich glasses mostly read high. It followed the changes among bulk Ge–Ga–Se glasses, but among like tellurides it did worse than assuming none. Other temperatures are unchecked, and many such glasses soften or crystallise below 600 K.", "at_300_k_w_per_m_k": 0.193, "along_x_y_and_z_at_300_k_w_per_m_k": [0.134, 0.156, 0.289], "by_temperature_w_per_m_k": {"100 K": 0.143, "150 K": 0.164, "200 K": 0.178, "250 K": 0.187, "300 K": 0.193, "400 K": 0.2, "500 K": 0.203, "600 K": 0.205}}, "dielectric_response": {"method": "Perturbation theory in r²SCAN+rVV10 by our DFT code, on one shifted k-point, with the ions' part from the harmonic modes at Γ. One soft mode can dominate that part in a cell.", "known_error": "These weren't checked against measurements, and defect levels in a quenched cell's gap can inflate them. In 99 chalcogenide cells the electronic constant was a median 6% above that of a method in VASP, and the static one 9%.", "electronic_dielectric_constant": 4.59, "static_dielectric_constant": 6.06, "mean_born_charges_e": {"Se": -1.14, "Si": 2.22}}, "run_times": ["r²SCAN+rVV10 relaxation, perturbation theory with a field and Allen–Feldman sums in our DFT code (100 atoms): 798 s on 16 vCPUs (AMD EPYC)."]}